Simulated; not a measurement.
{"formula": "NaGa(NH2)4", "space_group": "P2_1/c", "property": "one free layer's structure and bands, and the energy to peel it off the crystal", "method": {"name": "r²SCAN+rVV10, with HSE06 for the gap that is marked so", "program": "dft", "known_error": "In our tests its exfoliation energies lay within the wide scatter of measurements for three crystals and 35% under the one measurement for a fourth, the gaps of 11 monolayers were on average a fifth narrower than tunnelling spectra give on a substrate (which itself narrows them), and the ionisation energies of three dichalcogenides were within 0.15 eV of the usual values on a substrate, so that with the narrow gaps their affinities came out 0.4 to 0.6 eV too large, while wide-gap BN's ionisation energy was 1.5 eV too small. Those tests were all without HSE06."}, "notes": ["Energies are for each Å² that the layer has in the crystal.", "The layers touch through hydrogen atoms and may be held by hydrogen bonds, which hold none of the crystals in our tests.", "X lies along the layer's a, and Y along its b.", "The layer's values leave out spin–orbit coupling.", "The shortest contact between the crystal's layers is H–H.", "The layer was relaxed with about 14 Å of vacuum between its images, keeping its symmetry, and wasn't tested for distortions or unstable vibrations. Its cell is converged to about 0.3% by its stress, with any steps made between relaxations in fixed cells.", "The space group and the ground state are the bulk crystal's, as are the sizes of the errors in the later notes, though their warnings about the method hold for the layer too.", "The remaining notes are on the crystal's structure and ground state.", "The gap in r²SCAN+rVV10 is typically 20 to 30% too narrow, by our tests."], "caution": "Some of these results are doubtful; see the notes after them.", "values": {"exfoliation_energy_meV_per_Å2": 11.0, "exfoliation_energy_meV_per_atom": 16, "exfoliation_energy_without_relaxing_the_layer_meV_per_Å2": 16.9, "layer_band_gap_eV": 3.82, "layer_gap_is_direct": null, "layer_least_direct_gap_eV": 3.84, "layer_least_direct_gap_at": "Γ", "layer_band_gap_hse06_eV": 4.59, "layer_ionisation_energy_eV": 5.09, "layer_electron_affinity_eV": 1.27, "layer_magnetic_order": "none", "layer_thickness_between_outermost_nuclei_Å": 6.94, "layer_strain_when_freed_percent": {"least": -9.4, "greatest": 0.9}, "layer_spacing_in_the_crystal_Å": 6.52, "shortest_contact_between_layers_Å": 2.09}, "structure": {"free_layer": {"layer_group_in_its_standard_setting": "p2_111", "cell": {"a": 5.74, "b": 6.533, "gamma": 90.0}, "columns": ["element", "x", "y", "height_Å"], "atoms": [["Na", 0.4114, 0.2356, -1.336], ["Na", 0.9114, 0.7644, 1.336], ["Ga", 0.6885, 0.7254, -1.542], ["Ga", 0.1885, 0.2746, 1.542], ["N", 0.5286, 0.9346, -2.528], ["N", 0.6775, 0.4679, -2.469], ["N", 0.0001, 0.806, -1.061], ["N", 0.0433, 0.3075, -0.186], ["N", 0.5433, 0.6925, 0.186], ["N", 0.5001, 0.194, 1.061], ["N", 0.1775, 0.5321, 2.469], ["N", 0.0286, 0.0654, 2.528], ["H", 0.6676, 0.4898, -3.472], ["H", 0.6412, 0.001, -3.182], ["H", 0.4008, 0.875, -3.113], ["H", 0.8249, 0.3844, -2.319], ["H", 0.1202, 0.7569, -1.732], ["H", 0.0196, 0.9612, -1.034], ["H", 0.0374, 0.4597, -0.414], ["H", 0.873, 0.2644, -0.123], ["H", 0.373, 0.7356, 0.123], ["H", 0.5374, 0.5403, 0.414], ["H", 0.5196, 0.0388, 1.034], ["H", 0.6201, 0.2431, 1.732], ["H", 0.3249, 0.6156, 2.319], ["H", 0.9008, 0.125, 3.113], ["H", 0.1412, 0.999, 3.182], ["H", 0.1676, 0.5102, 3.472]], "relaxed_in": "r²SCAN+rVV10"}, "bulk_crystal": {"cell": {"a": 7.211, "b": 5.69, "c": 13.078, "beta": 94.91}, "sites": [["Na", "4e", 0.1888, 0.3241, 0.1725], ["Ga", "4e", 0.2776, 0.6597, 0.3568], ["N", "4e", 0.0834, 0.7581, 0.4402], ["N", "4e", 0.2294, 0.7456, 0.2154], ["N", "4e", 0.2508, 0.177, 0.8555], ["N", "4e", 0.5266, 0.7521, 0.403], ["H", "4e", 0.1117, 0.5757, 0.9657], ["H", "4e", 0.0967, 0.6602, 0.5056], ["H", "4e", 0.191, 0.2366, 0.918], ["H", "4e", 0.0984, 0.6931, 0.6962], ["H", "4e", 0.3181, 0.8692, 0.1918], ["H", "4e", 0.3718, 0.2681, 0.8535], ["H", "4e", 0.53, 0.5729, 0.92], ["H", "4e", 0.4361, 0.1734, 0.0283]], "relaxed_in": "r²SCAN+rVV10", "starting_structure": "a calculated one from the Materials Project"}}, "ground_state": {"method": "r²SCAN+rVV10", "program": "dft", "energy_above_hull_meV_per_atom": 1, "magnetic_order": "none"}, "notes_on_the_results": {"notes": ["The layer changes its shape when it's freed, with atoms moving by up to 1.7 Å.", "The layer's gap comes out indirect, with its valence top at Y and its conduction bottom at Γ, but by under 0.1 eV, too little for the method to settle.", "In HSE06, by the DFT code, at the same positions and without spin–orbit coupling, the layer's gap is 4.59 eV, direct or nearly so. The crystal's gap in HSE06 is 4.50 eV.", "The lowest empty level lies so near the vacuum's that it may be a diffuse state, which spreads out from the layer's faces. Its depth, and so the gap and the affinity, can depend much on the functional.", "The remaining notes are on the crystal's structure and ground state.", "The crystal's relaxation moved far from the starting structure."]}, "run_times": {"this_property": ["r²SCAN+rVV10 single point, 10 runs: from 8 s (28 atoms, 16 k-points, cell with vacuum) to 20 s (56 atoms, 48 k-points) on 16 vCPUs, summing to 2.2 min.", "r²SCAN+rVV10 relaxation in a fixed cell, 10 runs: from 12 s (28 atoms, 16 k-points, cell with vacuum, 5 steps) to 43 s (56 atoms, 48 k-points, 8 steps) on 16 vCPUs (AMD EPYC), summing to 3.6 min.", "r²SCAN+rVV10 single point with band energies, 2 runs (28 atoms, 16 k-points, cell with vacuum): 19 s (bands at 32 k-points) and 20 s (bands at 43 k-points) on 16 vCPUs (AMD EPYC).", "HSE06 single point with band energies (28 atoms, 12 k-points, bands at 2 k-points, cell with vacuum): 27 s on 32 vCPUs (AMD EPYC).", "HSE06 single point with band energies (56 atoms, 12 k-points, bands at 1 k-point): 19 s on 16 vCPUs (AMD EPYC).", "Together these used 2.1 vCPU-hours."]}}